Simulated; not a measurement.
{"formula": "GaAlN2", "space_group": "Pmc2_1", "property": "pair of antisites", "of": {"defect": "Al and Ga on each other's sites", "charge": 0}, "method": {"name": "r²SCAN supercell, relaxed in a fixed cell", "program": "dft", "known_error": "It wasn't checked against measurement; in seven tests a larger cell changed it by up to 0.34 eV, and may change it by more where the two atoms aren't neighbours or leave their sites."}, "notes": ["Two nearby atoms of unlike elements, from among Al and Ga, were exchanged in a supercell of 96 atoms that repeats every 10.9 Å, and all atoms were relaxed in the fixed cell.", "Only the neutral defect was calculated, though in a crystal with a gap a charged one may cost less.", "The remaining notes are on the crystal's structure and ground state.", "The gap in r²SCAN is typically 20 to 30% too narrow, by our tests."], "values": {"energy_to_exchange_two_nearby_atoms_eV": 0.02}, "structure": {"cell": {"a": 3.145, "b": 5.438, "c": 5.093}, "sites": [["Ga", "2a", 0, 0.1683, 0], ["Al", "2b", 0.5, 0.3342, 0.4995], ["N", "2a", 0, 0.1734, 0.385], ["N", "2b", 0.5, 0.3404, 0.8712]], "relaxed_in": "r²SCAN", "starting_structure": "an ordered model of a disordered alloy, made by putting other elements into a structure from the Materials Project or the Crystallography Open Database and relaxing it with the learned potential PET-OMat"}, "ground_state": {"method": "r²SCAN", "program": "dft", "energy_above_hull_meV_per_atom": 3, "magnetic_order": "none"}, "notes_on_the_results": {"notes": ["The cheapest pair is Al–Ga (3.15 Å), whose exchange takes 0.02 eV.", "The mean distance to the atoms that were nearest to each site goes from 1.89 to 1.94 Å with Ga on Al's site (4 N) and from 1.95 to 1.90 Å with Al on Ga's site (4 N).", "The crystal's gap in r²SCAN is 3.56 eV, and the swap leaves no level deep in it, and no free electrons or holes.", "A learned potential (PET-OMat) gave DFT its first guesses, and found no other low minimum by pushing the atoms around this pair, leaving aside any in which it goes back. Also relaxed: Al–Ga (3.12 Å), at the same energy."]}, "run_times": {"this_property": ["The learned potential PET-OMat, relaxations of a supercell with an antisite pair (96 atoms, 2 defect positions): 43 s on 16 vCPUs (AMD EPYC).", "r²SCAN relaxation in a fixed cell, 3 runs (96 atoms, 9 k-points, 4 steps): 29 to 44 s each on 16 vCPUs (AMD EPYC), summing to 1.7 min.", "r²SCAN single point, 6 runs (96 atoms): from 37 s to 87 s (both of those: 9 k-points, spin-polarised) on 16 vCPUs (AMD EPYC), summing to 6.6 min.", "r²SCAN single point, 2 runs (8 atoms): 5 s (108 k-points) and 9 s (324 k-points) on 4 vCPUs (AMD EPYC).", "Together these used 2.4 vCPU-hours.", "Its runs, timed or not, include those on the perfect crystal."]}}